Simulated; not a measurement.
{"material": "amorphous Sn₀.₈Ta₀.₂O₂.₁ on GaN", "family": "amorphous insulators on GaN and silicon carbide", "design": {"channel": "GaN", "host": "Sn", "guest": "Ta", "share": 0.2, "nitrogen": 0}, "what": "one periodic stack of amorphous Sn₀.₈Ta₀.₂O₂.₁ and GaN(0001), with two interfaces", "formula": "Ga120Sn32Ta8H18N120O93", "method": "Quenched from the melt with the learned potential PET-MAD, and partly relaxed in r²SCAN with the channel's inner planes held. The barriers use this stack's line-up, HSE06 edges for the channel, and dielectric-dependent PBE0 edges for the vibrating glass. The channel is two mirrored halves, whose backs are capped with hydrogen and face each other across a gap.", "check_against_measurements": {"summary": "Barriers for holes were compared with 18 photoemission values from three groups, mostly of simple oxides on GaN. A change of insulator within one group's values was 0.63 eV off, against 1.03 eV for predicting no change, but among the metal oxides alone it was hardly better than predicting no change. Barriers for electrons failed the same check (1.6 eV off, no better than no change), and oxynitrides, the interface's own dipole and the other properties are unchecked.", "properties": {"barrier for holes": {"bar": "missed, with an error in a change of 0.63 eV, where 0.5 was allowed and predicting no change gives 1.03", "least_change_taken_as_resolved": "0.65 eV"}}, "failed": {"barrier for electrons": "an error in a change of 1.63 eV, against a bar of 0.50 and 1.60 for predicting no change"}}, "known_limit": "Against 12 measured cases on GaN and SiC, ten of this method's conduction edges were within about 0.8 eV, as often high as low. MgO's was about 3 eV too low, and that of an oxide of Al and Ti 1.5 eV too high. So a change in the barrier for electrons between insulators was no better than predicting none.", "caveats": ["By our own rule, a cell is partly crystallised if its cations' strongest Bragg peak is over half a perfect crystal's. Glassy ones have 0.15 to 0.4 of it, and some lie between.", "The hybrid's gaps of these glasses can miss those of real films by about 2 eV either way. Silica's is 9.9 eV against a measured 8.9 (Afanas'ev and Stesmans, 2000), and MgO's barriers on GaN are 2.3 eV for holes and 0.1 for electrons, against a measured 1.2 and 2.8 (Supardan and colleagues, 2019)."], "quench_ps": 14.4, "partly_crystallised": false, "strongest_bragg_peak_of_the_cations": 0.277, "barriers_ev": {"electrons": -1.082, "holes": 1.731}, "r2scan_gap_at_one_k_point_ev": 1.168, "largest_force_left_ev_angstrom": 0.091, "structure_from_learned_potential": {"lattice_angstrom": [[9.567, 5.524, 0.0], [-9.567, 5.524, 0.0], [0.0, 0.0, 49.124]], "sites_fractional": [["Ga", 0.9972, 0.5024, 0.5734], ["Ga", 0.1644, 0.8375, 0.5744], ["Ga", 0.0031, 0.0072, 0.572], ["Ga", 0.1668, 0.3379, 0.5696], ["Ga", 0.3292, 0.6689, 0.5706], ["Ga", 0.3302, 0.1696, 0.5724], ["Ga", 0.499, 0.5034, 0.5705], ["Ga", 0.668, 0.8402, 0.5703], ["Ga", 0.4997, 0.0074, 0.5704], ["Ga", 0.6675, 0.339, 0.5723], ["Ga", 0.8353, 0.6724, 0.5718], ["Ga", 0.8364, 0.1723, 0.5708], ["N", 0.1624, 0.6702, 0.5591], ["N", 0.3312, 0.0033, 0.5589], ["N", 0.1667, 0.1697, 0.5573], ["N", 0.3342, 0.5037, 0.5572], ["N", 0.4991, 0.8385, 0.5579], ["N", 0.4994, 0.336, 0.5586], ["N", 0.6672, 0.6716, 0.5586], ["N", 0.8356, 0.0036, 0.5579], ["N", 0.6691, 0.1742, 0.558], ["N", 0.8317, 0.5047, 0.5584], ["N", 0.9998, 0.8388, 0.5585], ["N", 0.9996, 0.3385, 0.5579], ["Ga", 0.1652, 0.6672, 0.5194], ["Ga", 0.3321, 0.9999, 0.5191], ["Ga", 0.1667, 0.1664, 0.5183], ["Ga", 0.3336, 0.5004, 0.5181], ["Ga", 0.4997, 0.8339, 0.5184], ["Ga", 0.4999, 0.3331, 0.5189], ["Ga", 0.6674, 0.6673, 0.5187], ["Ga", 0.8344, 0.0005, 0.5185], ["Ga", 0.6672, 0.1682, 0.5186], ["Ga", 0.8333, 0.5004, 0.519], ["Ga", 0.0004, 0.8342, 0.5191], ["Ga", 0.9997, 0.3345, 0.5185], ["N", 0.0, 0.5, 0.5053], ["N", 0.1667, 0.8333, 0.5053], ["N", 0.0, 0.0, 0.5053], ["N", 0.1667, 0.3333, 0.5053], ["N", 0.3333, 0.6667, 0.5053], ["N", 0.3333, 0.1667, 0.5053], ["N", 0.5, 0.5, 0.5053], ["N", 0.6667, 0.8333, 0.5053], ["N", 0.5, 0.0, 0.5053], ["N", 0.6667, 0.3333, 0.5053], ["N", 0.8333, 0.6667, 0.5053], ["N", 0.8333, 0.1667, 0.5053], ["Ga", 0.0, 0.5, 0.4654], ["Ga", 0.1667, 0.8333, 0.4654], ["Ga", 0.0, 0.0, 0.4654], ["Ga", 0.1667, 0.3333, 0.4654], ["Ga", 0.3333, 0.6667, 0.4654], ["Ga", 0.3333, 0.1667, 0.4654], ["Ga", 0.5, 0.5, 0.4654], ["Ga", 0.6667, 0.8333, 0.4654], ["Ga", 0.5, 0.0, 0.4654], ["Ga", 0.6667, 0.3333, 0.4654], ["Ga", 0.8333, 0.6667, 0.4654], ["Ga", 0.8333, 0.1667, 0.4654], ["N", 0.1667, 0.6667, 0.4524], ["N", 0.3333, 1.0, 0.4524], ["N", 0.1667, 0.1667, 0.4524], ["N", 0.3333, 0.5, 0.4524], ["N", 0.5, 0.8333, 0.4524], ["N", 0.5, 0.3333, 0.4524], ["N", 0.6667, 0.6667, 0.4524], ["N", 0.8333, 1.0, 0.4524], ["N", 0.6667, 0.1667, 0.4524], ["N", 0.8333, 0.5, 0.4524], ["N", 0.0, 0.8333, 0.4524], ["N", 1.0, 0.3333, 0.4524], ["Ga", 0.1667, 0.6667, 0.4125], ["Ga", 0.3333, 1.0, 0.4125], ["Ga", 0.1667, 0.1667, 0.4125], ["Ga", 0.3333, 0.5, 0.4125], ["Ga", 0.5, 0.8333, 0.4125], ["Ga", 0.5, 0.3333, 0.4125], ["Ga", 0.6667, 0.6667, 0.4125], ["Ga", 0.8333, 1.0, 0.4125], ["Ga", 0.6667, 0.1667, 0.4125], ["Ga", 0.8333, 0.5, 0.4125], ["Ga", 0.0, 0.8333, 0.4125], ["Ga", 1.0, 0.3333, 0.4125], ["N", 0.0, 0.5, 0.3995], ["N", 0.1667, 0.8333, 0.3995], ["N", 0.0, 0.0, 0.3995], ["N", 0.1667, 0.3333, 0.3995], ["N", 0.3333, 0.6667, 0.3995], ["N", 0.3333, 0.1667, 0.3995], ["N", 0.5, 0.5, 0.3995], ["N", 0.6667, 0.8333, 0.3995], ["N", 0.5, 0.0, 0.3995], ["N", 0.6667, 0.3333, 0.3995], ["N", 0.8333, 0.6667, 0.3995], ["N", 0.8333, 0.1667, 0.3995], ["Ga", 0.0, 0.5, 0.3597], ["Ga", 0.1667, 0.8333, 0.3597], ["Ga", 0.0, 0.0, 0.3597], ["Ga", 0.1667, 0.3333, 0.3597], ["Ga", 0.3333, 0.6667, 0.3597], ["Ga", 0.3333, 0.1667, 0.3597], ["Ga", 0.5, 0.5, 0.3597], ["Ga", 0.6667, 0.8333, 0.3597], ["Ga", 0.5, 0.0, 0.3597], ["Ga", 0.6667, 0.3333, 0.3597], ["Ga", 0.8333, 0.6667, 0.3597], ["Ga", 0.8333, 0.1667, 0.3597], ["N", 0.1667, 0.6667, 0.3466], ["N", 0.3333, 1.0, 0.3466], ["N", 0.1667, 0.1667, 0.3466], ["N", 0.3333, 0.5, 0.3466], ["N", 0.5, 0.8333, 0.3466], ["N", 0.5, 0.3333, 0.3466], ["N", 0.6667, 0.6667, 0.3466], ["N", 0.8333, 1.0, 0.3466], ["N", 0.6667, 0.1667, 0.3466], ["N", 0.8333, 0.5, 0.3466], ["N", 0.0, 0.8333, 0.3466], ["N", 1.0, 0.3333, 0.3466], ["H", 0.3333, 1.0, 0.3259], ["H", 0.1667, 0.1667, 0.3259], ["H", 0.3333, 0.5, 0.3259], ["H", 0.5, 0.8333, 0.3259], ["H", 0.6667, 0.6667, 0.3259], ["H", 0.6667, 0.1667, 0.3259], ["H", 0.8333, 0.5, 0.3259], ["H", 0.0, 0.8333, 0.3259], ["H", 1.0, 0.3333, 0.3259], ["Ga", 0.0009, 0.4966, 0.999], ["Ga", 0.1688, 0.8296, 0.0021], ["Ga", 0.9983, 0.9947, 0.002], ["Ga", 0.1645, 0.3278, 0.9997], ["Ga", 0.3306, 0.6615, 0.9989], ["Ga", 0.3341, 0.1637, 0.0005], ["Ga", 0.4982, 0.4924, 0.9985], ["Ga", 0.6614, 0.8245, 0.9992], ["Ga", 0.5079, 0.0093, 0.9966], ["Ga", 0.6697, 0.3361, 0.0027], ["Ga", 0.8349, 0.6655, 0.9993], ["Ga", 0.8355, 0.1649, 0.0016], ["N", 0.1672, 0.6612, 0.0134], ["N", 0.3396, 0.001, 0.013], ["N", 0.1662, 0.1632, 0.0134], ["N", 0.3326, 0.495, 0.0125], ["N", 0.4976, 0.8341, 0.0108], ["N", 0.4983, 0.33, 0.0134], ["N", 0.6633, 0.6592, 0.0128], ["N", 0.8289, 0.9932, 0.0127], ["N", 0.6714, 0.1681, 0.0142], ["N", 0.8391, 0.503, 0.0136], ["N", 0.0014, 0.8316, 0.0143], ["N", 0.0016, 0.3298, 0.0138], ["Ga", 0.1667, 0.6651, 0.0527], ["Ga", 0.3354, 0.0007, 0.0524], ["Ga", 0.167, 0.1668, 0.0529], ["Ga", 0.3335, 0.4994, 0.0522], ["Ga", 0.4994, 0.8341, 0.0514], ["Ga", 0.4995, 0.3334, 0.0529], ["Ga", 0.6663, 0.6652, 0.0523], ["Ga", 0.8322, 0.9988, 0.0528], ["Ga", 0.6667, 0.1661, 0.0531], ["Ga", 0.8353, 0.5014, 0.0527], ["Ga", 0.9999, 0.8326, 0.0532], ["Ga", 0.0006, 0.3334, 0.0529], ["N", 0.0, 0.5, 0.0659], ["N", 0.1667, 0.8333, 0.0659], ["N", 0.0, 0.0, 0.0659], ["N", 0.1667, 0.3333, 0.0659], ["N", 0.3333, 0.6667, 0.0659], ["N", 0.3333, 0.1667, 0.0659], ["N", 0.5, 0.5, 0.0659], ["N", 0.6667, 0.8333, 0.0659], ["N", 0.5, 0.0, 0.0659], ["N", 0.6667, 0.3333, 0.0659], ["N", 0.8333, 0.6667, 0.0659], ["N", 0.8333, 0.1667, 0.0659], ["Ga", 0.0, 0.5, 0.1057], ["Ga", 0.1667, 0.8333, 0.1057], ["Ga", 0.0, 0.0, 0.1057], ["Ga", 0.1667, 0.3333, 0.1057], ["Ga", 0.3333, 0.6667, 0.1057], ["Ga", 0.3333, 0.1667, 0.1057], ["Ga", 0.5, 0.5, 0.1057], ["Ga", 0.6667, 0.8333, 0.1057], ["Ga", 0.5, 0.0, 0.1057], ["Ga", 0.6667, 0.3333, 0.1057], ["Ga", 0.8333, 0.6667, 0.1057], ["Ga", 0.8333, 0.1667, 0.1057], ["N", 0.1667, 0.6667, 0.1188], ["N", 0.3333, 1.0, 0.1188], ["N", 0.1667, 0.1667, 0.1188], ["N", 0.3333, 0.5, 0.1188], ["N", 0.5, 0.8333, 0.1188], ["N", 0.5, 0.3333, 0.1188], ["N", 0.6667, 0.6667, 0.1188], ["N", 0.8333, 1.0, 0.1188], ["N", 0.6667, 0.1667, 0.1188], ["N", 0.8333, 0.5, 0.1188], ["N", 0.0, 0.8333, 0.1188], ["N", 1.0, 0.3333, 0.1188], ["Ga", 0.1667, 0.6667, 0.1586], ["Ga", 0.3333, 1.0, 0.1586], ["Ga", 0.1667, 0.1667, 0.1586], ["Ga", 0.3333, 0.5, 0.1586], ["Ga", 0.5, 0.8333, 0.1586], ["Ga", 0.5, 0.3333, 0.1586], ["Ga", 0.6667, 0.6667, 0.1586], ["Ga", 0.8333, 1.0, 0.1586], ["Ga", 0.6667, 0.1667, 0.1586], ["Ga", 0.8333, 0.5, 0.1586], ["Ga", 0.0, 0.8333, 0.1586], ["Ga", 1.0, 0.3333, 0.1586], ["N", 0.0, 0.5, 0.1716], ["N", 0.1667, 0.8333, 0.1716], ["N", 0.0, 0.0, 0.1716], ["N", 0.1667, 0.3333, 0.1716], ["N", 0.3333, 0.6667, 0.1716], ["N", 0.3333, 0.1667, 0.1716], ["N", 0.5, 0.5, 0.1716], ["N", 0.6667, 0.8333, 0.1716], ["N", 0.5, 0.0, 0.1716], ["N", 0.6667, 0.3333, 0.1716], ["N", 0.8333, 0.6667, 0.1716], ["N", 0.8333, 0.1667, 0.1716], ["Ga", 0.0, 0.5, 0.2115], ["Ga", 0.1667, 0.8333, 0.2115], ["Ga", 0.0, 0.0, 0.2115], ["Ga", 0.1667, 0.3333, 0.2115], ["Ga", 0.3333, 0.6667, 0.2115], ["Ga", 0.3333, 0.1667, 0.2115], ["Ga", 0.5, 0.5, 0.2115], ["Ga", 0.6667, 0.8333, 0.2115], ["Ga", 0.5, 0.0, 0.2115], ["Ga", 0.6667, 0.3333, 0.2115], ["Ga", 0.8333, 0.6667, 0.2115], ["Ga", 0.8333, 0.1667, 0.2115], ["N", 0.1667, 0.6667, 0.2245], ["N", 0.3333, 1.0, 0.2245], ["N", 0.1667, 0.1667, 0.2245], ["N", 0.3333, 0.5, 0.2245], ["N", 0.5, 0.8333, 0.2245], ["N", 0.5, 0.3333, 0.2245], ["N", 0.6667, 0.6667, 0.2245], ["N", 0.8333, 1.0, 0.2245], ["N", 0.6667, 0.1667, 0.2245], ["N", 0.8333, 0.5, 0.2245], ["N", 0.0, 0.8333, 0.2245], ["N", 1.0, 0.3333, 0.2245], ["H", 0.3333, 1.0, 0.2453], ["H", 0.1667, 0.1667, 0.2453], ["H", 0.3333, 0.5, 0.2453], ["H", 0.5, 0.8333, 0.2453], ["H", 0.6667, 0.6667, 0.2453], ["H", 0.6667, 0.1667, 0.2453], ["H", 0.8333, 0.5, 0.2453], ["H", 0.0, 0.8333, 0.2453], ["H", 1.0, 0.3333, 0.2453], ["O", 0.9413, 0.14, 0.8175], ["Sn", 0.4824, 0.6726, 0.6259], ["O", 0.935, 0.2655, 0.7673], ["O", 0.882, 0.6136, 0.7135], ["O", 0.9771, 0.6875, 0.6574], ["O", 0.3132, 0.154, 0.9624], ["O", 0.1525, 0.8121, 0.8714], ["Sn", 0.9875, 0.1403, 0.9383], ["Sn", 0.9708, 0.1126, 0.7772], ["O", 0.82, 0.9691, 0.9208], ["Sn", 0.8956, 0.2555, 0.6771], ["Sn", 0.8061, 0.7866, 0.9368], ["Ta", 0.6577, 0.2904, 0.8203], ["O", 0.4449, 0.75, 0.7192], ["O", 0.8579, 0.6908, 0.9632], ["Sn", 0.4885, 0.8006, 0.8384], ["Sn", 0.356, 0.3051, 0.9328], ["Ta", 0.6534, 0.0174, 0.6272], ["O", 0.0777, 0.0086, 0.7811], ["O", 0.9984, 0.8548, 0.9171], ["Sn", 0.3799, 0.0404, 0.7989], ["O", 0.8061, 0.098, 0.8707], ["Sn", 0.7113, 0.4285, 0.7167], ["O", 0.0331, 0.9395, 0.7243], ["O", 0.4997, 0.6363, 0.6657], ["O", 0.6411, 0.8327, 0.8651], ["Sn", 0.4004, 0.7567, 0.6811], ["O", 0.6506, 0.8446, 0.6086], ["O", 0.6818, 0.1323, 0.9117], ["O", 0.1594, 0.854, 0.6109], ["Ta", 0.3039, 0.8013, 0.8976], ["O", 0.3137, 0.7115, 0.8627], ["O", 0.1274, 0.2084, 0.7468], ["O", 0.3434, 0.1455, 0.7151], ["O", 0.4851, 0.2679, 0.9108], ["O", 0.9606, 0.4708, 0.6094], ["Sn", 0.144, 0.4715, 0.9382], ["O", 0.6457, 0.788, 0.9623], ["Sn", 0.9471, 0.9762, 0.6885], ["O", 0.1493, 0.3041, 0.9613], ["O", 0.682, 0.2808, 0.8622], ["O", 0.4617, 0.1592, 0.8353], ["Sn", 0.6531, 0.9531, 0.8976], ["Sn", 0.8521, 0.2939, 0.8854], ["O", 0.6518, 0.2353, 0.7058], ["O", 0.3271, 0.1996, 0.6091], ["Sn", 0.0236, 0.3642, 0.8224], ["O", 0.5064, 0.849, 0.6475], ["O", 0.9996, 0.4644, 0.9629], ["O", 0.5927, 0.5051, 0.7066], ["Sn", 0.6808, 0.6524, 0.6779], ["O", 0.4129, 0.9445, 0.6898], ["O", 0.6117, 0.4236, 0.8091], ["O", 0.7129, 0.1204, 0.6598], ["O", 0.4339, 0.7587, 0.774], ["O", 0.3201, 0.6233, 0.9616], ["O", 0.0244, 0.0218, 0.61], ["O", 0.4759, 0.9741, 0.8789], ["Ta", 0.4669, 0.128, 0.6914], ["Sn", 0.4911, 0.3472, 0.6316], ["O", 0.9787, 0.6806, 0.8257], ["O", 0.0141, 0.4005, 0.8614], ["Sn", 0.007, 0.8526, 0.6321], ["O", 0.3689, 0.1948, 0.7757], ["O", 0.4839, 0.6479, 0.8147], ["O", 0.8463, 0.1734, 0.963], ["O", 0.4689, 0.8011, 0.9152], ["Sn", 0.8514, 0.7665, 0.7407], ["O", 0.8799, 0.4278, 0.6682], ["O", 0.3755, 0.8715, 0.8198], ["O", 0.6851, 0.3572, 0.966], ["Sn", 0.8417, 0.5133, 0.632], ["O", 0.8469, 0.3596, 0.8151], ["O", 0.7704, 0.8041, 0.7078], ["O", 0.5246, 0.0391, 0.6077], ["O", 0.1559, 0.1234, 0.9194], ["Sn", 0.2151, 0.0724, 0.7472], ["O", 0.0083, 0.2971, 0.9149], ["Sn", 0.6313, 0.7916, 0.7834], ["O", 0.1626, 0.7426, 0.7177], ["Sn", 0.3085, 0.7658, 0.7432], ["Sn", 0.0811, 0.3611, 0.7396], ["O", 0.9083, 0.1202, 0.7033], ["Sn", 0.0456, 0.6108, 0.6884], ["Ta", 0.7276, 0.2423, 0.9459], ["O", 0.5658, 0.0762, 0.9618], ["O", 0.4759, 0.4693, 0.9606], ["Ta", 0.1562, 0.2062, 0.6332], ["O", 0.0997, 0.0204, 0.6605], ["O", 0.1932, 0.5519, 0.756], ["O", 0.1732, 0.354, 0.8026], ["O", 0.5899, 0.1488, 0.7942], ["O", 0.3183, 0.462, 0.9197], ["O", 0.8314, 0.8312, 0.6578], ["O", 0.6582, 0.9284, 0.8147], ["Sn", 0.8247, 0.9752, 0.8418], ["O", 0.1862, 0.8331, 0.9658], ["O", 0.0286, 0.2271, 0.655], ["Ta", 0.9887, 0.8215, 0.8027], ["O", 0.6406, 0.6721, 0.9142], ["O", 0.1837, 0.6365, 0.9145], ["O", 0.1694, 0.5795, 0.8142], ["O", 0.3906, 0.4681, 0.7647], ["O", 0.9959, 0.9916, 0.9635], ["O", 0.1831, 0.9224, 0.8165], ["Ta", 0.113, 0.9573, 0.8841], ["Sn", 0.482, 0.6397, 0.9381], ["O", 0.1542, 0.3185, 0.606], ["O", 0.9544, 0.7305, 0.7697], ["O", 0.8363, 0.8373, 0.8151], ["O", 0.4782, 0.1994, 0.6579], ["O", 0.3212, 0.6512, 0.6072], ["O", 0.8525, 0.6817, 0.6098], ["O", 0.2685, 0.9423, 0.9133], ["O", 0.6715, 0.3909, 0.7551], ["O", 0.8191, 0.3826, 0.9176], ["O", 0.2113, 0.6215, 0.67], ["O", 0.2973, 0.9328, 0.7616], ["O", 0.8095, 0.9269, 0.7629], ["O", 0.2724, 0.1099, 0.8721], ["O", 0.6722, 0.6518, 0.7652], ["Sn", 0.4766, 0.1608, 0.877], ["O", 0.813, 0.1304, 0.6071], ["Sn", 0.5291, 0.4175, 0.7725], ["O", 0.6599, 0.3615, 0.6102], ["Sn", 0.308, 0.5487, 0.7895], ["Sn", 0.1608, 0.9658, 0.9452], ["O", 0.006, 0.4074, 0.7077], ["O", 0.9738, 0.9561, 0.8634], ["Sn", 0.1779, 0.7405, 0.8345], ["O", 0.6719, 0.5018, 0.6531], ["O", 0.322, 0.3295, 0.6515], ["O", 0.5075, 0.5181, 0.6089]]}, "structure_after_r2scan": {"lattice_angstrom": [[9.567, 5.524, 0.0], [-9.567, 5.524, 0.0], [0.0, 0.0, 49.124]], "sites_fractional": [["Ga", 0.9961, 0.5009, 0.5731], ["Ga", 0.1641, 0.8359, 0.5741], ["Ga", 0.0025, 0.0052, 0.5715], ["Ga", 0.1659, 0.3361, 0.5691], ["Ga", 0.3286, 0.667, 0.5703], ["Ga", 0.3293, 0.1681, 0.5718], ["Ga", 0.4984, 0.5013, 0.57], ["Ga", 0.6675, 0.8383, 0.5697], ["Ga", 0.4991, 0.0057, 0.5698], ["Ga", 0.6665, 0.3374, 0.5717], ["Ga", 0.8349, 0.671, 0.5715], ["Ga", 0.8349, 0.17, 0.5702], ["N", 0.162, 0.6687, 0.5591], ["N", 0.3305, 0.0018, 0.5588], ["N", 0.1658, 0.1682, 0.5572], ["N", 0.3335, 0.5019, 0.5571], ["N", 0.4987, 0.837, 0.5578], ["N", 0.4987, 0.3344, 0.5584], ["N", 0.6667, 0.6698, 0.5585], ["N", 0.8354, 0.0021, 0.5578], ["N", 0.6682, 0.1728, 0.5579], ["N", 0.8311, 0.5034, 0.5583], ["N", 0.9995, 0.8373, 0.5585], ["N", 0.9988, 0.3372, 0.5579], ["Ga", 0.1652, 0.6671, 0.5192], ["Ga", 0.332, 0.9997, 0.5189], ["Ga", 0.1666, 0.1664, 0.5181], ["Ga", 0.3334, 0.5002, 0.5178], ["Ga", 0.4995, 0.8337, 0.5182], ["Ga", 0.4998, 0.333, 0.5186], ["Ga", 0.6674, 0.6671, 0.5184], ["Ga", 0.8345, 0.0004, 0.5182], ["Ga", 0.6671, 0.168, 0.5183], ["Ga", 0.8333, 0.5004, 0.5188], ["Ga", 0.0004, 0.834, 0.5189], ["Ga", 0.9997, 0.3344, 0.5184], ["N", 0.0, 0.5, 0.5053], ["N", 0.1667, 0.8333, 0.5053], ["N", 0.0, 0.0, 0.5053], ["N", 0.1667, 0.3333, 0.5053], ["N", 0.3333, 0.6667, 0.5053], ["N", 0.3333, 0.1667, 0.5053], ["N", 0.5, 0.5, 0.5053], ["N", 0.6667, 0.8333, 0.5053], ["N", 0.5, 0.0, 0.5053], ["N", 0.6667, 0.3333, 0.5053], ["N", 0.8333, 0.6667, 0.5053], ["N", 0.8333, 0.1667, 0.5053], ["Ga", 0.0, 0.5, 0.4654], ["Ga", 0.1667, 0.8333, 0.4654], ["Ga", 0.0, 0.0, 0.4654], ["Ga", 0.1667, 0.3333, 0.4654], ["Ga", 0.3333, 0.6667, 0.4654], ["Ga", 0.3333, 0.1667, 0.4654], ["Ga", 0.5, 0.5, 0.4654], ["Ga", 0.6667, 0.8333, 0.4654], ["Ga", 0.5, 0.0, 0.4654], ["Ga", 0.6667, 0.3333, 0.4654], ["Ga", 0.8333, 0.6667, 0.4654], ["Ga", 0.8333, 0.1667, 0.4654], ["N", 0.1667, 0.6667, 0.4524], ["N", 0.3333, 1.0, 0.4524], ["N", 0.1667, 0.1667, 0.4524], ["N", 0.3333, 0.5, 0.4524], ["N", 0.5, 0.8333, 0.4524], ["N", 0.5, 0.3333, 0.4524], ["N", 0.6667, 0.6667, 0.4524], ["N", 0.8333, 1.0, 0.4524], ["N", 0.6667, 0.1667, 0.4524], ["N", 0.8333, 0.5, 0.4524], ["N", 0.0, 0.8333, 0.4524], ["N", 1.0, 0.3333, 0.4524], ["Ga", 0.1667, 0.6667, 0.4125], ["Ga", 0.3333, 1.0, 0.4125], ["Ga", 0.1667, 0.1667, 0.4125], ["Ga", 0.3333, 0.5, 0.4125], ["Ga", 0.5, 0.8333, 0.4125], ["Ga", 0.5, 0.3333, 0.4125], ["Ga", 0.6667, 0.6667, 0.4125], ["Ga", 0.8333, 1.0, 0.4125], ["Ga", 0.6667, 0.1667, 0.4125], ["Ga", 0.8333, 0.5, 0.4125], ["Ga", 0.0, 0.8333, 0.4125], ["Ga", 1.0, 0.3333, 0.4125], ["N", 0.0, 0.5, 0.3995], ["N", 0.1667, 0.8333, 0.3995], ["N", 0.0, 0.0, 0.3995], ["N", 0.1667, 0.3333, 0.3995], ["N", 0.3333, 0.6667, 0.3995], ["N", 0.3333, 0.1667, 0.3995], ["N", 0.5, 0.5, 0.3995], ["N", 0.6667, 0.8333, 0.3995], ["N", 0.5, 0.0, 0.3995], ["N", 0.6667, 0.3333, 0.3995], ["N", 0.8333, 0.6667, 0.3995], ["N", 0.8333, 0.1667, 0.3995], ["Ga", 0.0, 0.5, 0.3597], ["Ga", 0.1667, 0.8333, 0.3597], ["Ga", 0.0, 0.0, 0.3597], ["Ga", 0.1667, 0.3333, 0.3597], ["Ga", 0.3333, 0.6667, 0.3597], ["Ga", 0.3333, 0.1667, 0.3597], ["Ga", 0.5, 0.5, 0.3597], ["Ga", 0.6667, 0.8333, 0.3597], ["Ga", 0.5, 0.0, 0.3597], ["Ga", 0.6667, 0.3333, 0.3597], ["Ga", 0.8333, 0.6667, 0.3597], ["Ga", 0.8333, 0.1667, 0.3597], ["N", 0.1667, 0.6667, 0.3466], ["N", 0.3333, 1.0, 0.3466], ["N", 0.1667, 0.1667, 0.3466], ["N", 0.3333, 0.5, 0.3466], ["N", 0.5, 0.8333, 0.3466], ["N", 0.5, 0.3333, 0.3466], ["N", 0.6667, 0.6667, 0.3466], ["N", 0.8333, 1.0, 0.3466], ["N", 0.6667, 0.1667, 0.3466], ["N", 0.8333, 0.5, 0.3466], ["N", 0.0, 0.8333, 0.3466], ["N", 1.0, 0.3333, 0.3466], ["H", 0.3333, 1.0, 0.3259], ["H", 0.1667, 0.1667, 0.3259], ["H", 0.3333, 0.5, 0.3259], ["H", 0.5, 0.8333, 0.3259], ["H", 0.6667, 0.6667, 0.3259], ["H", 0.6667, 0.1667, 0.3259], ["H", 0.8333, 0.5, 0.3259], ["H", 0.0, 0.8333, 0.3259], ["H", 1.0, 0.3333, 0.3259], ["Ga", 0.0025, 0.4973, 0.9989], ["Ga", 0.1685, 0.8292, 0.0021], ["Ga", 0.9982, 0.9947, 0.0022], ["Ga", 0.1648, 0.3278, 0.0001], ["Ga", 0.331, 0.6613, 0.999], ["Ga", 0.3346, 0.1635, 0.0007], ["Ga", 0.4989, 0.4927, 0.9989], ["Ga", 0.6618, 0.825, 0.9996], ["Ga", 0.5055, 0.0054, 0.9972], ["Ga", 0.6698, 0.336, 0.0023], ["Ga", 0.8351, 0.6652, 0.9995], ["Ga", 0.8352, 0.1655, 0.0015], ["N", 0.1682, 0.662, 0.0133], ["N", 0.3389, 0.0003, 0.013], ["N", 0.1664, 0.1629, 0.0132], ["N", 0.3329, 0.4949, 0.0124], ["N", 0.4977, 0.8327, 0.0111], ["N", 0.4989, 0.33, 0.0133], ["N", 0.664, 0.6598, 0.0128], ["N", 0.8296, 0.9943, 0.0125], ["N", 0.6703, 0.1673, 0.0138], ["N", 0.839, 0.502, 0.0132], ["N", 0.0012, 0.8315, 0.014], ["N", 0.0016, 0.3298, 0.0136], ["Ga", 0.1668, 0.6653, 0.0528], ["Ga", 0.3351, 0.0005, 0.0527], ["Ga", 0.1669, 0.1668, 0.053], ["Ga", 0.3335, 0.4995, 0.0524], ["Ga", 0.4992, 0.8337, 0.0518], ["Ga", 0.4997, 0.3334, 0.053], ["Ga", 0.6663, 0.6653, 0.0525], ["Ga", 0.8323, 0.9991, 0.0529], ["Ga", 0.6667, 0.1663, 0.0531], ["Ga", 0.8351, 0.5012, 0.0527], ["Ga", 0.9998, 0.8325, 0.0533], ["Ga", 0.0005, 0.3335, 0.053], ["N", 0.0, 0.5, 0.0659], ["N", 0.1667, 0.8333, 0.0659], ["N", 0.0, 0.0, 0.0659], ["N", 0.1667, 0.3333, 0.0659], ["N", 0.3333, 0.6667, 0.0659], ["N", 0.3333, 0.1667, 0.0659], ["N", 0.5, 0.5, 0.0659], ["N", 0.6667, 0.8333, 0.0659], ["N", 0.5, 0.0, 0.0659], ["N", 0.6667, 0.3333, 0.0659], ["N", 0.8333, 0.6667, 0.0659], ["N", 0.8333, 0.1667, 0.0659], ["Ga", 0.0, 0.5, 0.1057], ["Ga", 0.1667, 0.8333, 0.1057], ["Ga", 0.0, 0.0, 0.1057], ["Ga", 0.1667, 0.3333, 0.1057], ["Ga", 0.3333, 0.6667, 0.1057], ["Ga", 0.3333, 0.1667, 0.1057], ["Ga", 0.5, 0.5, 0.1057], ["Ga", 0.6667, 0.8333, 0.1057], ["Ga", 0.5, 0.0, 0.1057], ["Ga", 0.6667, 0.3333, 0.1057], ["Ga", 0.8333, 0.6667, 0.1057], ["Ga", 0.8333, 0.1667, 0.1057], ["N", 0.1667, 0.6667, 0.1188], ["N", 0.3333, 1.0, 0.1188], ["N", 0.1667, 0.1667, 0.1188], ["N", 0.3333, 0.5, 0.1188], ["N", 0.5, 0.8333, 0.1188], ["N", 0.5, 0.3333, 0.1188], ["N", 0.6667, 0.6667, 0.1188], ["N", 0.8333, 1.0, 0.1188], ["N", 0.6667, 0.1667, 0.1188], ["N", 0.8333, 0.5, 0.1188], ["N", 0.0, 0.8333, 0.1188], ["N", 1.0, 0.3333, 0.1188], ["Ga", 0.1667, 0.6667, 0.1586], ["Ga", 0.3333, 1.0, 0.1586], ["Ga", 0.1667, 0.1667, 0.1586], ["Ga", 0.3333, 0.5, 0.1586], ["Ga", 0.5, 0.8333, 0.1586], ["Ga", 0.5, 0.3333, 0.1586], ["Ga", 0.6667, 0.6667, 0.1586], ["Ga", 0.8333, 1.0, 0.1586], ["Ga", 0.6667, 0.1667, 0.1586], ["Ga", 0.8333, 0.5, 0.1586], ["Ga", 0.0, 0.8333, 0.1586], ["Ga", 1.0, 0.3333, 0.1586], ["N", 0.0, 0.5, 0.1716], ["N", 0.1667, 0.8333, 0.1716], ["N", 0.0, 0.0, 0.1716], ["N", 0.1667, 0.3333, 0.1716], ["N", 0.3333, 0.6667, 0.1716], ["N", 0.3333, 0.1667, 0.1716], ["N", 0.5, 0.5, 0.1716], ["N", 0.6667, 0.8333, 0.1716], ["N", 0.5, 0.0, 0.1716], ["N", 0.6667, 0.3333, 0.1716], ["N", 0.8333, 0.6667, 0.1716], ["N", 0.8333, 0.1667, 0.1716], ["Ga", 0.0, 0.5, 0.2115], ["Ga", 0.1667, 0.8333, 0.2115], ["Ga", 0.0, 0.0, 0.2115], ["Ga", 0.1667, 0.3333, 0.2115], ["Ga", 0.3333, 0.6667, 0.2115], ["Ga", 0.3333, 0.1667, 0.2115], ["Ga", 0.5, 0.5, 0.2115], ["Ga", 0.6667, 0.8333, 0.2115], ["Ga", 0.5, 0.0, 0.2115], ["Ga", 0.6667, 0.3333, 0.2115], ["Ga", 0.8333, 0.6667, 0.2115], ["Ga", 0.8333, 0.1667, 0.2115], ["N", 0.1667, 0.6667, 0.2245], ["N", 0.3333, 1.0, 0.2245], ["N", 0.1667, 0.1667, 0.2245], ["N", 0.3333, 0.5, 0.2245], ["N", 0.5, 0.8333, 0.2245], ["N", 0.5, 0.3333, 0.2245], ["N", 0.6667, 0.6667, 0.2245], ["N", 0.8333, 1.0, 0.2245], ["N", 0.6667, 0.1667, 0.2245], ["N", 0.8333, 0.5, 0.2245], ["N", 0.0, 0.8333, 0.2245], ["N", 1.0, 0.3333, 0.2245], ["H", 0.3333, 1.0, 0.2453], ["H", 0.1667, 0.1667, 0.2453], ["H", 0.3333, 0.5, 0.2453], ["H", 0.5, 0.8333, 0.2453], ["H", 0.6667, 0.6667, 0.2453], ["H", 0.6667, 0.1667, 0.2453], ["H", 0.8333, 0.5, 0.2453], ["H", 0.0, 0.8333, 0.2453], ["H", 1.0, 0.3333, 0.2453], ["O", 0.9377, 0.127, 0.8169], ["Sn", 0.4831, 0.6678, 0.6254], ["O", 0.9277, 0.2476, 0.7658], ["O", 0.8767, 0.6025, 0.7138], ["O", 0.9749, 0.6819, 0.6575], ["O", 0.3164, 0.154, 0.9623], ["O", 0.152, 0.8047, 0.871], ["Sn", 0.9903, 0.1418, 0.9383], ["Sn", 0.9681, 0.099, 0.7768], ["O", 0.8249, 0.9704, 0.9205], ["Sn", 0.8897, 0.246, 0.6769], ["Sn", 0.8108, 0.7906, 0.938], ["Ta", 0.6564, 0.2771, 0.8202], ["O", 0.4406, 0.7427, 0.7178], ["O", 0.8507, 0.6813, 0.963], ["Sn", 0.4861, 0.7909, 0.8385], ["Sn", 0.3607, 0.3044, 0.933], ["Ta", 0.6505, 0.0116, 0.6266], ["O", 0.0737, 0.994, 0.7807], ["O", 0.9999, 0.8536, 0.917], ["Sn", 0.3774, 0.0266, 0.7986], ["O", 0.805, 0.0887, 0.8704], ["Sn", 0.7065, 0.417, 0.7161], ["O", 0.0305, 0.9263, 0.7241], ["O", 0.4938, 0.6275, 0.6655], ["O", 0.6407, 0.8231, 0.8647], ["Sn", 0.3937, 0.7488, 0.6799], ["O", 0.6509, 0.8407, 0.6083], ["O", 0.6707, 0.118, 0.9106], ["O", 0.1569, 0.849, 0.6108], ["Ta", 0.3033, 0.7955, 0.8973], ["O", 0.3095, 0.6997, 0.8622], ["O", 0.1242, 0.1945, 0.7459], ["O", 0.3421, 0.1373, 0.7151], ["O", 0.4847, 0.2607, 0.9102], ["O", 0.9599, 0.4711, 0.6093], ["Sn", 0.1489, 0.4708, 0.9385], ["O", 0.6488, 0.7911, 0.9624], ["Sn", 0.9423, 0.9647, 0.6889], ["O", 0.1496, 0.3027, 0.9613], ["O", 0.6808, 0.2705, 0.8618], ["O", 0.4597, 0.1447, 0.8349], ["Sn", 0.6546, 0.9418, 0.8977], ["Sn", 0.8517, 0.2844, 0.8855], ["O", 0.6501, 0.2254, 0.7049], ["O", 0.325, 0.1942, 0.6088], ["Sn", 0.0204, 0.3512, 0.8218], ["O", 0.5021, 0.8418, 0.6468], ["O", 0.0121, 0.4767, 0.9627], ["O", 0.5863, 0.4916, 0.706], ["Sn", 0.6738, 0.6435, 0.6781], ["O", 0.4032, 0.9343, 0.6886], ["O", 0.6105, 0.4102, 0.809], ["O", 0.7081, 0.1115, 0.6598], ["O", 0.4336, 0.743, 0.7726], ["O", 0.325, 0.6244, 0.9613], ["O", 0.0238, 0.0181, 0.6099], ["O", 0.472, 0.9613, 0.8769], ["Ta", 0.4636, 0.119, 0.6909], ["Sn", 0.4881, 0.3409, 0.6312], ["O", 0.9773, 0.6674, 0.8255], ["O", 0.0089, 0.3904, 0.8604], ["Sn", 0.0057, 0.8474, 0.632], ["O", 0.3646, 0.18, 0.7755], ["O", 0.4798, 0.637, 0.8147], ["O", 0.8431, 0.1736, 0.9623], ["O", 0.4677, 0.7938, 0.9144], ["Sn", 0.849, 0.7528, 0.7407], ["O", 0.8753, 0.4202, 0.6679], ["O", 0.372, 0.8549, 0.8181], ["O", 0.6767, 0.3449, 0.9652], ["Sn", 0.8382, 0.5092, 0.6317], ["O", 0.8442, 0.3445, 0.8133], ["O", 0.7665, 0.7925, 0.7083], ["O", 0.5215, 0.0325, 0.6073], ["O", 0.1592, 0.124, 0.9193], ["Sn", 0.2126, 0.0587, 0.7469], ["O", 0.0148, 0.2966, 0.914], ["Sn", 0.6297, 0.7779, 0.7837], ["O", 0.1558, 0.7274, 0.7178], ["Sn", 0.3045, 0.7511, 0.7426], ["Sn", 0.075, 0.3449, 0.7387], ["O", 0.9042, 0.11, 0.7027], ["Sn", 0.0401, 0.6001, 0.688], ["Ta", 0.7115, 0.224, 0.9455], ["O", 0.5545, 0.0582, 0.9613], ["O", 0.4799, 0.469, 0.9605], ["Ta", 0.1521, 0.2015, 0.6328], ["O", 0.0948, 0.0124, 0.6607], ["O", 0.1918, 0.5357, 0.755], ["O", 0.1679, 0.3401, 0.8014], ["O", 0.5868, 0.1361, 0.7938], ["O", 0.3242, 0.4607, 0.9194], ["O", 0.8254, 0.8226, 0.6581], ["O", 0.6555, 0.9164, 0.8145], ["Sn", 0.8224, 0.9646, 0.8417], ["O", 0.1813, 0.8315, 0.9656], ["O", 0.0245, 0.2233, 0.6545], ["Ta", 0.985, 0.8076, 0.8027], ["O", 0.6471, 0.6805, 0.9142], ["O", 0.1836, 0.6293, 0.9134], ["O", 0.1651, 0.5664, 0.8133], ["O", 0.388, 0.4527, 0.7648], ["O", 0.9932, 0.989, 0.9631], ["O", 0.1802, 0.9076, 0.8158], ["Ta", 0.1127, 0.95, 0.8838], ["Sn", 0.4862, 0.6385, 0.9386], ["O", 0.1528, 0.314, 0.6058], ["O", 0.9519, 0.7164, 0.7697], ["O", 0.8327, 0.8246, 0.815], ["O", 0.4754, 0.1936, 0.6577], ["O", 0.3218, 0.6464, 0.6068], ["O", 0.8509, 0.6791, 0.6097], ["O", 0.2682, 0.9367, 0.9128], ["O", 0.6653, 0.3758, 0.7543], ["O", 0.8129, 0.3669, 0.9177], ["O", 0.2049, 0.6113, 0.6694], ["O", 0.2951, 0.9191, 0.761], ["O", 0.8058, 0.9136, 0.7627], ["O", 0.2727, 0.1017, 0.8716], ["O", 0.6689, 0.6377, 0.7653], ["Sn", 0.4758, 0.1501, 0.8768], ["O", 0.8089, 0.1263, 0.6066], ["Sn", 0.5265, 0.4028, 0.7727], ["O", 0.6578, 0.3575, 0.6099], ["Sn", 0.3054, 0.5358, 0.7891], ["Sn", 0.1636, 0.9676, 0.9449], ["O", 0.0023, 0.3963, 0.7072], ["O", 0.9745, 0.9479, 0.8626], ["Sn", 0.1762, 0.7276, 0.8343], ["O", 0.668, 0.4965, 0.6527], ["O", 0.3189, 0.323, 0.6512], ["O", 0.5061, 0.5128, 0.6087]]}, "definitions": "The barrier for holes is the channel's valence edge less the insulator's, and that for electrons is the insulator's conduction edge less the channel's. By our own rule, the glass's valence edge passes over one filled level for every 20 anions, which in oxides usually puts it 0.2 to 0.7 eV under the highest, and with nitrogen can put it further. Its conduction edge passes over up to as many empty levels that are spread over fewer than ten atoms.", "run_times": ["r²SCAN and HSE06 on the channel's crystal (4 atoms): 11 s on 16 vCPUs (Intel Xeon).", "melt, quench and vibrations of the glass with PET-MAD, 6 runs (93 atoms): 1,549 to 2,548 s each on 4 vCPUs (AMD EPYC).", "r²SCAN relaxation of the glass in the DFT code, 6 runs (93 atoms): 180 to 453 s each on 16 vCPUs (AMD EPYC, Intel Xeon).", "levels of the glass in the DFT code, once with HSE06 and twice with dielectric-dependent PBE0, 6 runs (93 atoms): 226 to 415 s each on 16 vCPUs (AMD EPYC, Intel Xeon).", "melt and quench of the insulator on the channel with PET-MAD, 10 runs (301 atoms): 1,029 to 1,994 s each on 16 vCPUs (AMD EPYC, Intel Xeon).", "r²SCAN relaxation of the stack in the DFT code, 10 runs (391 atoms): 469 to 1,526 s each on 16 vCPUs (AMD EPYC, Intel Xeon)."]}